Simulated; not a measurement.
{"formula": "Lu3Cu4Si4", "space_group": "Immm", "property": "electric field gradients and quadrupole couplings", "method": {"name": "r²SCAN", "program": "dft", "known_error": "In our tests on 74 crystals, 83 quadrupole couplings of various elements lay typically 10% from the measured ones, and within 25% four times in five, though small ones can be far off."}, "notes": ["The gradients are for atoms at rest. Vzz is the tensor's principal value of largest size. A coupling is the size of eQVzz/h, for the isotope's tabulated quadrupole moment Q (Stone, IAEA, INDC(NDS)-0833, 2021). A site's number counts its element's sites in the structure's order.", "Spin–orbit coupling is left out, which can move the gradients at and beside Lu. In our tests it moved some heavy elements' by next to nothing, and Bi's in Bi₂Se₃ by over half."], "values": {"sites": {"Lu1": {"Vzz_1e21_V_per_m2": 8.43, "asymmetry": 0.5, "isotope": "175Lu", "quadrupole_coupling_size_MHz": 711, "highest_NQR_line_MHz": 149}, "Lu2": {"Vzz_1e21_V_per_m2": 7.2, "asymmetry": 0.12, "isotope": "175Lu", "quadrupole_coupling_size_MHz": 608, "highest_NQR_line_MHz": 130}, "Cu": {"Vzz_1e21_V_per_m2": -2.05, "asymmetry": 0.56, "Vzz_axis": "at 49° to its shortest bond (to Si)", "isotope": "63Cu", "quadrupole_coupling_size_MHz": 10.9, "highest_NQR_line_MHz": 5.72}, "Si1": {"Vzz_1e21_V_per_m2": 2.07, "asymmetry": 0.57}, "Si2": {"Vzz_1e21_V_per_m2": 2.88, "asymmetry": 0.61}}}, "structure": {"cell": {"a": 4.036, "b": 6.45, "c": 13.369}, "sites": [["Lu", "2a", 0, 0, 0], ["Lu", "4j", 0.5, 0, 0.3716], ["Cu", "8l", 0, 0.3081, 0.3297], ["Si", "4h", 0, 0.1866, 0.5], ["Si", "4i", 0, 0, 0.2165]], "relaxed_in": "r²SCAN", "starting_structure": "a calculated one from the Materials Project"}, "ground_state": {"method": "r²SCAN", "program": "dft", "energy_above_hull_meV_per_atom": 0, "magnetic_order": "none"}, "notes_on_the_results": {"notes": ["By Löwdin's projections, Cu's d orbitals hold 9.68 electrons, and dxy + dx²−y² − (dxz + dyz)/2 − dz² is +0.02, with z along the axis of Vzz. These counts move charge from anions to cations, so they compare only between sites with like neighbours, and to about 0.03 electron. A positive imbalance makes Vzz more positive, but uneven p orbitals, which aren't counted, often outweigh it.", "At Lu1, Lu2, Si1 and Si2, a coarser mesh of k-points may change the gradient by up to a quarter, or by 0.04 × 10²¹ V/m² where it is small."]}, "run_times": {"this_property": ["r²SCAN single point with electric field gradients (11 atoms, 1,080 k-points): 20 s on 16 vCPUs (AMD EPYC).", "r²SCAN single point with electric field gradients (11 atoms, 480 k-points): 36 s on 4 vCPUs (AMD EPYC).", "r²SCAN single point (11 atoms, 480 k-points): 58 s on 4 vCPUs (AMD EPYC).", "Together these used 12 vCPU-minutes."]}}